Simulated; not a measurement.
{"formula": "CuSe2", "space_group": "C2/m", "property": "electric field gradients and quadrupole couplings", "method": {"name": "r²SCAN", "program": "dft", "known_error": "In our tests on 74 crystals, 83 quadrupole couplings of various elements lay typically 10% from the measured ones, and within 25% four times in five, though small ones can be far off."}, "notes": ["The gradients are for atoms at rest. Vzz is the tensor's principal value of largest size. A coupling is the size of eQVzz/h, for the isotope's tabulated quadrupole moment Q (Stone, IAEA, INDC(NDS)-0833, 2021). A site's number counts its element's sites in the structure's order."], "caution": "Some of these results are doubtful; see the notes after them.", "structure": {"cell": {"a": 20.544, "b": 3.677, "c": 4.907, "beta": 94.4}, "sites": [["Cu", "2a", 0, 0, 0], ["Cu", "4i", 0.3482, 0, 0.4651], ["Se", "4i", 0.1291, 0, 0.8497], ["Se", "4i", 0.1949, 0, 0.263], ["Se", "4i", 0.4666, 0, 0.6837]], "relaxed_in": "r²SCAN", "starting_structure": "a calculated one from the Alexandria database"}, "values": {"sites": {"Cu1": {"Vzz_1e21_V_per_m2": 0.74, "asymmetry": 0.07, "Vzz_axis": "at 84° to its shortest bond (to Se)", "isotope": "63Cu", "quadrupole_coupling_size_MHz": 3.95, "highest_NQR_line_MHz": 1.98}, "Cu2": {"Vzz_1e21_V_per_m2": -0.85, "asymmetry": 0.37, "Vzz_axis": "at 81° to its shortest bond (to Se)", "isotope": "63Cu", "quadrupole_coupling_size_MHz": 4.51, "highest_NQR_line_MHz": 2.31}, "Se1": {"Vzz_1e21_V_per_m2": 36.5, "asymmetry": 0.01}, "Se2": {"Vzz_1e21_V_per_m2": 41.1, "asymmetry": 0.25}, "Se3": {"Vzz_1e21_V_per_m2": 39.5, "asymmetry": 0.05}}}, "ground_state": {"method": "r²SCAN", "program": "dft", "energy_above_hull_meV_per_atom": 19, "magnetic_order": "none"}, "notes_on_the_results": {"notes": ["At Cu1, a coarser mesh of k-points changes the gradient by 11%.", "At Cu2, a coarser mesh of k-points changes the gradient by 5%.", "By Löwdin's projections, Cu1's d orbitals hold 9.67 electrons, and dxy + dx²−y² − (dxz + dyz)/2 − dz² is −0.11, with z along the axis of Vzz; Cu2's d orbitals hold 9.67 electrons, and dxy + dx²−y² − (dxz + dyz)/2 − dz² is −0.13, with z along the axis of Vzz. These counts move charge from anions to cations, so they compare only between sites with like neighbours, and to about 0.03 electron. A positive imbalance makes Vzz more positive, but uneven p orbitals, which aren't counted, often outweigh it.", "At Se1, Se2 and Se3, a coarser mesh of k-points may change the gradient by up to a quarter, or by 0.04 × 10²¹ V/m² where it is small.", "The remaining notes are on the crystal's structure and ground state.", "Another structure of this formula, a measured one (COD 4105298) in space group Pnnm, lies 16 meV per atom below the crystal."]}, "run_times": {"this_property": ["r²SCAN single point with electric field gradients, 2 runs (9 atoms): 32 s (1,120 k-points) and 82 s (2,160 k-points) on 16 vCPUs (Intel Xeon).", "r²SCAN single point (9 atoms, 512 k-points): 28 s on 16 vCPUs (Intel Xeon).", "Together these used 38 vCPU-minutes."]}}